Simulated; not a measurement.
{"material": "amorphous Si₀.₉Ti₀.₁O₁.₇₁N₀.₁₉ on 4H-SiC", "family": "amorphous insulators on GaN and silicon carbide", "design": {"channel": "4H-SiC", "host": "Si", "guest": "Ti", "share": 0.1, "nitrogen": 0.1}, "what": "one cell of amorphous Si₀.₉Ti₀.₁O₁.₇₁N₀.₁₉", "formula": "Ti4N8O68Si36", "method": "Quenched from the melt with the learned potential PET-MAD, which also gave the vibrations, and relaxed with its cell in r²SCAN (our DFT code). The gap with vibrations is from one snapshot, so its difference from the gap at rest is noisy. A gap is at Γ. It passes over one filled level for every 20 anions, and up to as many empty ones that are spread over fewer than ten atoms. The optical permittivity is from r²SCAN in VASP.", "check_against_measurements": {"summary": "Barriers for holes were compared with 18 photoemission values from three groups, mostly of simple oxides on GaN. A change of insulator within one group's values was 0.63 eV off, against 1.03 eV for predicting no change, but among the metal oxides alone it was hardly better than predicting no change. Barriers for electrons failed the same check (1.6 eV off, no better than no change), and oxynitrides, the interface's own dipole and the other properties are unchecked.", "properties": {"barrier for holes": {"bar": "missed, with an error in a change of 0.63 eV, where 0.5 was allowed and predicting no change gives 1.03", "least_change_taken_as_resolved": "0.65 eV"}}, "failed": {"barrier for electrons": "an error in a change of 1.63 eV, against a bar of 0.50 and 1.60 for predicting no change"}}, "caveats": ["The hybrid's gaps of these glasses can miss those of real films by about 2 eV either way. Silica's is 9.9 eV against a measured 8.9 (Afanas'ev and Stesmans, 2000), and MgO's barriers on GaN are 2.3 eV for holes and 0.1 for electrons, against a measured 1.2 and 2.8 (Supardan and colleagues, 2019)."], "caution": "Some of these results are doubtful; see the notes after them.", "quench_ps": 14.1, "partly_crystallised": false, "density_g_cm3": 2.256, "optical_permittivity_zz": 2.397, "gap_ev": {"r2scan": 4.098, "hse06": 5.321, "dielectric_dependent_pbe0": 7.734, "dielectric_dependent_pbe0_with_vibrations": 7.986}, "cations": {"Si": {"anions_around": 4.0, "median_bond_angstrom": 1.624}, "Ti": {"anions_around": 4.5, "median_bond_angstrom": 1.896}}, "largest_force_left_ev_angstrom": 0.027, "structure_from_learned_potential": {"lattice_angstrom": [[12.058, 0.0, 0.0], [0.0, 12.058, 0.0], [0.0, 0.0, 12.058]], "sites_fractional": [["N", 0.7121, 0.1911, 0.8178], ["O", 0.2672, 0.044, 0.7102], ["N", 0.6263, 0.2232, 0.3765], ["O", 0.963, 0.8144, 0.2288], ["O", 0.8558, 0.0658, 0.7127], ["O", 0.6434, 0.0293, 0.4197], ["O", 0.2847, 0.3925, 0.5543], ["Si", 0.967, 0.3777, 0.6927], ["O", 0.6422, 0.6908, 0.4318], ["O", 0.5286, 0.6259, 0.2126], ["O", 0.7587, 0.3135, 0.0245], ["N", 0.4314, 0.0881, 0.3275], ["O", 0.3481, 0.1897, 0.5236], ["O", 0.5336, 0.8094, 0.8372], ["Si", 0.3293, 0.4732, 0.069], ["O", 0.3068, 0.6057, 0.0865], ["Si", 0.3812, 0.3183, 0.4985], ["Si", 0.2989, 0.9399, 0.6292], ["O", 0.4104, 0.3178, 0.3645], ["O", 0.181, 0.8865, 0.5898], ["O", 0.8068, 0.5445, 0.0431], ["Si", 0.5623, 0.4529, 0.6266], ["Ti", 0.3032, 0.0957, 0.2296], ["Si", 0.7217, 0.4459, 0.0162], ["Si", 0.7044, 0.7507, 0.327], ["O", 0.8309, 0.4788, 0.2489], ["Si", 0.5019, 0.8761, 0.9511], ["O", 0.9503, 0.9629, 0.3443], ["O", 0.5877, 0.8006, 0.622], ["Si", 0.2677, 0.6847, 0.188], ["Si", 0.0948, 0.2554, 0.8582], ["Si", 0.0209, 0.9344, 0.999], ["O", 0.2168, 0.6196, 0.2965], ["O", 0.1577, 0.7512, 0.1436], ["O", 0.7623, 0.6756, 0.2264], ["O", 0.9276, 0.3376, 0.3789], ["Si", 0.5703, 0.0974, 0.3236], ["O", 0.0276, 0.3622, 0.8121], ["N", 0.5759, 0.9993, 0.9656], ["O", 0.689, 0.4297, 0.8846], ["Si", 0.7865, 0.1818, 0.7004], ["O", 0.8783, 0.2784, 0.6754], ["Si", 0.7967, 0.5238, 0.6019], ["N", 0.6081, 0.8325, 0.2623], ["O", 0.0132, 0.5295, 0.3399], ["Si", 0.6281, 0.6852, 0.5666], ["O", 0.0652, 0.3762, 0.6004], ["O", 0.0566, 0.3138, 0.1984], ["O", 0.9674, 0.8529, 0.5295], ["Si", 0.2757, 0.9747, 0.9914], ["Si", 0.8399, 0.5845, 0.1667], ["Si", 0.0258, 0.7406, 0.1306], ["Si", 0.0547, 0.9308, 0.5941], ["O", 0.0521, 0.7301, 0.3928], ["O", 0.6015, 0.0657, 0.1972], ["O", 0.3707, 0.7653, 0.2201], ["O", 0.6973, 0.4368, 0.6269], ["Si", 0.5456, 0.3396, 0.3888], ["O", 0.0024, 0.9981, 0.1196], ["O", 0.2173, 0.2472, 0.8001], ["Si", 0.9623, 0.0803, 0.4228], ["Si", 0.7071, 0.1415, 0.4649], ["O", 0.7939, 0.9463, 0.1664], ["O", 0.9685, 0.6226, 0.1443], ["O", 0.5427, 0.5846, 0.5981], ["O", 0.0353, 0.05, 0.5302], ["Si", 0.9494, 0.8181, 0.4001], ["Si", 0.3438, 0.0848, 0.4384], ["O", 0.292, 0.0907, 0.9258], ["O", 0.3719, 0.4315, 0.9492], ["O", 0.989, 0.8046, 0.0191], ["O", 0.9339, 0.9827, 0.9107], ["O", 0.5494, 0.9985, 0.7331], ["Ti", 0.4501, 0.3347, 0.857], ["O", 0.5852, 0.4397, 0.3093], ["Si", 0.1592, 0.4161, 0.5142], ["O", 0.8353, 0.512, 0.4722], ["Si", 0.9177, 0.9413, 0.2062], ["N", 0.5404, 0.8147, 0.0694], ["O", 0.1439, 0.3423, 0.4013], ["Ti", 0.5685, 0.1035, 0.8514], ["O", 0.365, 0.8881, 0.9446], ["O", 0.1483, 0.9406, 0.9634], ["O", 0.8396, 0.1244, 0.4412], ["O", 0.0322, 0.1453, 0.816], ["O", 0.2471, 0.215, 0.1572], ["Si", 0.8971, 0.4665, 0.3641], ["O", 0.4174, 0.4413, 0.1655], ["N", 0.5496, 0.2562, 0.9367], ["Si", 0.2976, 0.1377, 0.8001], ["O", 0.3588, 0.9785, 0.516], ["Si", 0.043, 0.2906, 0.3286], ["O", 0.2306, 0.0767, 0.3612], ["O", 0.421, 0.1883, 0.7861], ["O", 0.7029, 0.1723, 0.5945], ["O", 0.1027, 0.2575, 0.9913], ["O", 0.8189, 0.7975, 0.3869], ["Si", 0.5177, 0.8678, 0.7165], ["Si", 0.6835, 0.2916, 0.9097], ["Si", 0.1118, 0.61, 0.3802], ["Si", 0.1548, 0.2992, 0.108], ["O", 0.7498, 0.6485, 0.6168], ["Si", 0.5067, 0.7575, 0.192], ["O", 0.0277, 0.943, 0.7236], ["N", 0.5124, 0.3675, 0.5266], ["O", 0.6165, 0.4688, 0.0937], ["O", 0.2091, 0.4192, 0.0918], ["O", 0.1533, 0.5499, 0.4933], ["O", 0.9014, 0.4944, 0.6811], ["Ti", 0.6387, 0.9365, 0.1306], ["Si", 0.5366, 0.4943, 0.1962], ["O", 0.2917, 0.9899, 0.1238], ["O", 0.0297, 0.1584, 0.3411], ["Si", 0.9597, 0.0365, 0.7905], ["O", 0.5027, 0.4156, 0.741], ["O", 0.3847, 0.8567, 0.6866]]}, "structure_after_r2scan": {"lattice_angstrom": [[11.981, 0.03, -0.005], [0.03, 12.555, -0.108], [-0.005, -0.108, 11.757]], "sites_fractional": [["N", 0.7204, 0.18, 0.8391], ["O", 0.2748, 0.0418, 0.7076], ["N", 0.6278, 0.2337, 0.3768], ["O", 0.9772, 0.8346, 0.2517], ["O", 0.8545, 0.0694, 0.7038], ["O", 0.6476, 0.0498, 0.4302], ["O", 0.2811, 0.3836, 0.5579], ["Si", 0.9637, 0.3708, 0.6993], ["O", 0.6416, 0.6824, 0.4384], ["O", 0.5242, 0.627, 0.2121], ["O", 0.7545, 0.3184, 0.0459], ["N", 0.4408, 0.0986, 0.3214], ["O", 0.3682, 0.1966, 0.5294], ["O", 0.5283, 0.8142, 0.8416], ["Si", 0.325, 0.4729, 0.0626], ["O", 0.2994, 0.601, 0.0798], ["Si", 0.3849, 0.3219, 0.499], ["Si", 0.3095, 0.9466, 0.6188], ["O", 0.4097, 0.3202, 0.3603], ["O", 0.1915, 0.9027, 0.5677], ["O", 0.8143, 0.541, 0.0396], ["Si", 0.5691, 0.4542, 0.6287], ["Ti", 0.3061, 0.1083, 0.2301], ["Si", 0.7273, 0.4449, 0.0168], ["Si", 0.6978, 0.7439, 0.3315], ["O", 0.8252, 0.4907, 0.2502], ["Si", 0.4919, 0.8797, 0.9567], ["O", 0.8944, 0.0007, 0.3317], ["O", 0.5974, 0.7939, 0.6305], ["Si", 0.2648, 0.6767, 0.1877], ["Si", 0.0969, 0.2451, 0.8542], ["Si", 0.0113, 0.9365, 0.9977], ["O", 0.2199, 0.6092, 0.2966], ["O", 0.1552, 0.7464, 0.1507], ["O", 0.7467, 0.6749, 0.2207], ["O", 0.9195, 0.338, 0.3687], ["Si", 0.5806, 0.1083, 0.324], ["O", 0.0307, 0.3517, 0.8172], ["N", 0.5639, 0.9992, 0.9726], ["O", 0.7054, 0.4126, 0.8828], ["Si", 0.7843, 0.1817, 0.7114], ["O", 0.8715, 0.2782, 0.6879], ["Si", 0.8065, 0.5223, 0.6029], ["N", 0.6005, 0.8263, 0.2727], ["O", 0.0247, 0.5045, 0.3174], ["Si", 0.6338, 0.6789, 0.5775], ["O", 0.0588, 0.3648, 0.6008], ["O", 0.055, 0.3107, 0.1908], ["O", 0.9868, 0.8584, 0.4993], ["Si", 0.2677, 0.9797, 0.9941], ["Si", 0.8332, 0.5906, 0.166], ["Si", 0.0234, 0.7515, 0.1408], ["Si", 0.0626, 0.9411, 0.5717], ["O", 0.0365, 0.6924, 0.3916], ["O", 0.625, 0.0604, 0.2043], ["O", 0.3643, 0.7574, 0.223], ["O", 0.7043, 0.4395, 0.6139], ["Si", 0.5453, 0.3462, 0.3826], ["O", 0.9833, 0.0011, 0.1173], ["O", 0.2187, 0.2367, 0.7915], ["Si", 0.9458, 0.0937, 0.4147], ["Si", 0.7045, 0.1614, 0.4768], ["O", 0.7892, 0.9074, 0.1506], ["O", 0.9565, 0.6445, 0.1579], ["O", 0.5495, 0.5836, 0.6147], ["O", 0.0297, 0.0527, 0.5128], ["Si", 0.9508, 0.7899, 0.3912], ["Si", 0.3592, 0.0968, 0.4399], ["O", 0.2885, 0.0894, 0.9273], ["O", 0.3683, 0.4265, 0.9414], ["O", 0.985, 0.8126, 0.029], ["O", 0.9307, 0.9744, 0.8972], ["O", 0.5572, 0.9935, 0.7366], ["Ti", 0.4535, 0.3281, 0.8566], ["O", 0.5848, 0.4413, 0.3013], ["Si", 0.1547, 0.4029, 0.5153], ["O", 0.8584, 0.5169, 0.4741], ["Si", 0.9016, 0.9472, 0.2085], ["N", 0.53, 0.8176, 0.0751], ["O", 0.1404, 0.3314, 0.3997], ["Ti", 0.5703, 0.0971, 0.8578], ["O", 0.3551, 0.8923, 0.9474], ["O", 0.1404, 0.9452, 0.9659], ["O", 0.8396, 0.1563, 0.464], ["O", 0.0317, 0.1384, 0.8148], ["O", 0.2564, 0.2252, 0.1578], ["Si", 0.9023, 0.4639, 0.3571], ["O", 0.4165, 0.4479, 0.1602], ["N", 0.551, 0.2587, 0.944], ["Si", 0.3016, 0.1337, 0.7997], ["O", 0.3777, 0.9918, 0.5125], ["Si", 0.0369, 0.2881, 0.3228], ["O", 0.2404, 0.0943, 0.3679], ["O", 0.4267, 0.1809, 0.7913], ["O", 0.6892, 0.1855, 0.6112], ["O", 0.1118, 0.2477, 0.9892], ["O", 0.8181, 0.7843, 0.3877], ["Si", 0.5224, 0.868, 0.7174], ["Si", 0.6886, 0.2847, 0.9244], ["Si", 0.1122, 0.5858, 0.3744], ["Si", 0.1592, 0.2999, 0.1055], ["O", 0.7585, 0.6424, 0.6229], ["Si", 0.5005, 0.7543, 0.1961], ["O", 0.0295, 0.9483, 0.704], ["N", 0.5119, 0.3803, 0.5224], ["O", 0.6164, 0.4835, 0.0827], ["O", 0.2066, 0.4177, 0.0882], ["O", 0.147, 0.5308, 0.4924], ["O", 0.9039, 0.4868, 0.6907], ["Ti", 0.6347, 0.9263, 0.1423], ["Si", 0.5356, 0.5006, 0.1902], ["O", 0.2832, 0.9993, 0.1296], ["O", 0.022, 0.1622, 0.3327], ["Si", 0.9599, 0.0344, 0.7795], ["O", 0.516, 0.4072, 0.7442], ["O", 0.3914, 0.861, 0.6752]]}, "notes_on_the_results": {"known_limit": "Against 12 measured cases on GaN and SiC, ten of this method's conduction edges were within about 0.8 eV, as often high as low. MgO's was about 3 eV too low, and that of an oxide of Al and Ti 1.5 eV too high. So a change in the barrier for electrons between insulators was no better than predicting none. "}, "run_times": ["r²SCAN and HSE06 on the channel's crystal in our DFT code (8 atoms): 8 s on 16 vCPUs (Intel Xeon).", "melt, quench and vibrations of the glass with PET-MAD, 6 runs (116 atoms): 2,760 to 3,113 s each on 4 vCPUs (AMD EPYC).", "r²SCAN relaxation of the glass in our DFT code, 6 runs (116 atoms): 142 to 260 s each on 16 vCPUs (AMD EPYC).", "levels of the glass in our DFT code, once with HSE06 and twice with dielectric-dependent PBE0, 6 runs (116 atoms): 180 to 379 s each on 16 vCPUs (AMD EPYC, Intel Xeon).", "melt and quench of the insulator on the channel with PET-MAD, 10 runs (290 atoms): 681 to 2,404 s each on 16 vCPUs (AMD EPYC, Intel Xeon).", "r²SCAN relaxation of the stack in our DFT code, 10 runs (386 atoms): 150 to 489 s each on 16 vCPUs (AMD EPYC, Intel Xeon)."]}